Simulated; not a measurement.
{"formula": "La3FeGaS7", "space_group": "P6_3", "property": "surface energy and band edges", "of": {"face": "(1 0 -1 0)", "termination": "half a plane of Fe, with 2 S at 0.82 Å beneath it as cut"}, "method": {"name": "r²SCAN on a slab", "program": "dft", "known_error": "Magnets with a gap are untested, and on ten faces of other crystals ionisation energies were on average 0.8 eV too low in r²SCAN and 0.4 eV off in HSE06, and up to 1.7 and 1.1 too low."}, "notes": ["Those differ slightly, which adds to the error of any difference between the runs, and can by itself fail a check.", "The slab was started in the crystal's magnetic order, and no other was tried at the face.", "The moments are sizes, for each element's outermost atoms, however deep those lie. Each is within a sphere whose radius is about 0.4 of its atom's shortest bond, so a change in that bond at the face changes the value by that alone.", "The cut leaves half of one plane on each side, and a face that ends in a whole plane can have very different values.", "The cut breaks 9.7 Fe–S (2.55 to 2.57 Å) and 9.7 La–S (2.92 to 3.06 Å) bonds per nm², for the two new faces together.", "The slab's atoms weren't shaken in DFT, so any distortion that orders the orbitals at the face may have been missed. In our tests with a U on six faces whose ions have a choice of orbitals, shaking lowered two surface energies, by 12 and 23%.", "The slab is bare and stoichiometric. A learned potential (PET-OMat) chose its cut and starting positions, from which r²SCAN relaxed it, with its middle held. A reconstruction may have been missed.", "The remaining notes are on the crystal's structure and ground state.", "r²SCAN can choose the wrong magnetic order, or give one to a crystal that really has none."], "caution": "The crystal's structure or ground state is in some doubt; see the notes after the results.", "structure": {"cell": {"a": 10.194, "c": 6.095}, "sites": [["La", "6c", 0.1426, 0.3738, 0], ["Fe", "2a", 0, 0, 0.207], ["Ga", "2b", "1/3", "2/3", 0.5801], ["S", "2b", "1/3", "2/3", 0.2133], ["S", "6c", 0.0886, 0.2287, 0.451], ["S", "6c", 0.0983, 0.5791, 0.7264]], "relaxed_in": "r²SCAN", "starting_structure": "a measured one from the Crystallography Open Database", "slab": {"atoms": 96, "thickness_A": 35.5, "surface_cell": {"a": 6.09, "b": 10.14, "gamma": 90.0}}}, "values": {"surface_energy_J_per_m2": 0.65, "ionisation_energy_eV": 4.7, "electron_affinity_eV": 3.93, "gap_at_face_eV": 0.78, "tensile_surface_stress_averaged_over_directions_N_per_m": -0.3, "outer_atoms_move_out_from_slab_middle_A": {"Fe": -0.7}, "moment_within_spheres_of_topmost_atoms_μB": {"Fe": 3.09}, "their_moment_within_spheres_in_the_crystal_μB": {"Fe": 3.36}}, "ground_state": {"method": "r²SCAN", "program": "dft", "energy_above_hull_meV_per_atom": 0, "magnetic_order": "antiferromagnetic", "kind_of_order_is_decided_in_this_method": false}, "notes_on_the_results": {"notes": ["A calculation of the band edges in HSE06 failed.", "The remaining notes are on the crystal's structure and ground state.", "The magnetic order is undecided, since the states that were compared may fill their orbitals differently.", "A distortion to a lower symmetry strains the crystal by up to 0.6% and shifts atoms by up to 0.04 Å, which is averaged out in the structure that is given.", "Without a U, the gap in r²SCAN of a compound with moments on an open d shell can be several times too narrow."]}, "run_times": {"this_property": ["The learned potential PET-OMat, first guess at the structure, which DFT may not use (48 atoms): 11 s on 4 vCPUs (Intel Xeon).", "The learned potential PET-OMat, screening and relaxations of candidate slabs, 5 runs: from 9 s (at most 96 atoms) to 8.6 min (at most 200 atoms, 7 faces) on 16 vCPUs, summing to 18 min.", "r²SCAN single point, 6 runs (spin-polarised, cell with vacuum): from 4.5 min (144 atoms, 6 k-points) to 52 min (144 atoms, 24 k-points) on 32 vCPUs, summing to 2.2 h.", "r²SCAN single point, 7 runs (spin-polarised): from 85 s (48 atoms, 6 k-points, cell with vacuum) to 4.2 min (96 atoms, 6 k-points, cell with vacuum) on 16 vCPUs (AMD EPYC), summing to 18 min.", "r²SCAN single point, out of memory (240 atoms, 16 k-points, spin-polarised, cell with vacuum): 21 s on 16 vCPUs (AMD EPYC).", "r²SCAN relaxation in a fixed cell (48 atoms, 12 k-points, spin-polarised, cell with vacuum, 6 steps): 4.9 min on 16 vCPUs (AMD EPYC).", "r²SCAN relaxation in a fixed cell, 2 runs (6 k-points, spin-polarised, cell with vacuum, 7 steps): 5.3 min (96 atoms) and 14 min (144 atoms) on 32 vCPUs (AMD EPYC).", "r²SCAN relaxation in a fixed cell (96 atoms, 12 k-points, spin-polarised, cell with vacuum, 4 steps): 91 min on 16 vCPUs (AMD EPYC).", "r²SCAN single point (96 atoms, 15 k-points, spin-polarised, cell with vacuum): 2.4 h on 16 vCPUs (AMD EPYC).", "r²SCAN single point (48 atoms, 264 k-points, spin-polarised): 58 min on 32 vCPUs (AMD EPYC).", "r²SCAN single point with band energies (96 atoms, 15 k-points, bands at 17 k-points, spin-polarised, cell with vacuum): 2.7 h on 16 vCPUs (AMD EPYC).", "HSE06 single point with band energies (24 atoms, 12 k-points, bands at 1 k-point, spin-polarised): 2.5 min on 16 vCPUs (AMD EPYC).", "r²SCAN single point with band energies, 2 runs (24 atoms, bands at 1 k-point, spin-polarised): 22 s (12 k-points) and 51 s (45 k-points) on 16 vCPUs (AMD EPYC).", "r²SCAN single point with band energies (144 atoms, 6 k-points, bands at 14 k-points, spin-polarised, cell with vacuum): 10 min on 32 vCPUs (AMD EPYC).", "HSE06 single point, with its SCF unconverged, 2 runs (48 atoms, 6 k-points, spin-polarised, cell with vacuum): 15 to 34 min each on 16 vCPUs (AMD EPYC).", "HSE06 single point (96 atoms, 2 k-points, spin-polarised, cell with vacuum): 14 min on 32 vCPUs (Intel Xeon).", "Together these used 258 vCPU-hours.", "These runs were for 4 cuts of its faces together."]}}